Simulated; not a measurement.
{"formula": "ZnBe3O4", "space_group": "I-42m", "property": "large polarons", "method": {"name": "r²SCAN, by Fröhlich's model and Feynman's solution of it, from the band masses, the Born charges and the vibrations at Γ", "program": "dft", "known_error": "In our tests on six simple semiconductors and halides, the electrons' coupling lay within 20% of the value that follows from measurements in five (listed by Devreese, arXiv:cond-mat/0004497) and was half of it in CuCl (whose measured phonon we took from memory), and holes, edges of d or f bands and compounds of Pb, Bi or Po weren't tested."}, "notes": ["Masses are in electron masses, at the polar phonons' energy from each band edge, and α is the Fröhlich coupling. The model leaves out short-range forces, which can trap a carrier whatever its α.", "The remaining notes are on the crystal's structure and ground state.", "The gap in r²SCAN is typically 20 to 30% too narrow, by our tests."], "caution": "Some of these results are doubtful; see the notes after them.", "structure": {"cell": {"a": 4.021, "c": 7.839}, "sites": [["Zn", "2a", 0, 0, 0], ["Be", "2b", 0, 0, 0.5], ["Be", "4d", 0, 0.5, 0.25], ["O", "8i", 0.2209, 0.2209, 0.3631]], "relaxed_in": "r²SCAN", "starting_structure": "a calculated one from the Materials Project"}, "values": {"electron_frohlich_coupling": 1.4, "electron_polaron_binding_meV": 154, "electron_polaron_mass_m_e": 0.59, "hole_frohlich_coupling": 2.79, "hole_polaron_binding_meV": 313, "hole_polaron_mass_m_e": 3.1, "mean_longitudinal_polar_phonon_meV": 108}, "ground_state": {"method": "r²SCAN", "program": "dft", "energy_above_hull_meV_per_atom": 83, "magnetic_order": "none"}, "notes_on_the_results": {"notes": ["ε∞ is 3.25 and ε₀ is 7.97, and 1/ε∞ − 1/ε₀, as a mean over directions, is 0.182. The longitudinal polar modes that screen most lie between 87 and 121 meV.", "Electrons, at Γ: the conductivity mass is 0.46, and α uses ⟨√m⟩² = 0.46. Summed over the polar modes, α is 1.40, and with a mean phonon of 108 meV the length √(ħ/2mω) is 8.8 Å. The polaron is bound by 154 meV, and its mass is 0.59.", "Holes, at Γ: the conductivity mass is 1.6, and α uses ⟨√m⟩² = 1.8, over 2 bands. Summed over the polar modes, α is 2.79, and with a mean phonon of 108 meV the length √(ħ/2mω) is 4.4 Å. The polaron is bound by 313 meV, and its mass is 3.1. The bands' mixing, which is left out, would make the polaron heavier. By direction and band, the masses run from about 0.45 to 12 or more, so one mass stands for them only roughly. So heavy a carrier, with so short a length, may really be a small polaron, which this model doesn't describe."]}, "run_times": {"this_property": ["r²SCAN DFPT Γ-point phonons, permittivity and Born charges with their ground state (8 atoms, 128 k-points, further k-points of its own for the field's response): 22 s on 4 vCPUs (AMD EPYC).", "r²SCAN single point with band energies, 2 runs (8 atoms, 128 k-points): 4 s (bands at 49 k-points) and 5 s (bands at 4 k-points) on 4 vCPUs (AMD EPYC).", "Together these used 2.1 vCPU-minutes."]}}